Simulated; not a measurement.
{"formula": "ZrRh3", "space_group": "Pm-3m", "property": "relaxed structure and ground state", "method": {"name": "vdW-DF-cx", "program": "VASP 6.6.1", "in_general": "The crystal is relaxed with density functional theory in VASP, a plane-wave PAW code, using vdW-DF-cx, a nonlocal van der Waals functional, with spin. DFT starts from a learned potential's guess (PET-MAD or PET-OMat) where that lies near the starting structure, and from the starting structure too where the guess goes far. A few collinear magnetic orders are tried wherever a moment survives, and the relaxation keeps the starting symmetry unless such an order lowers it. All this is at 0 K, for perfectly ordered crystals, without zero-point energy, spin–orbit coupling or a Hubbard U. VASP gives the energies, forces and stresses, and our own optimiser moves the atoms and the cell, with the stress corrected for the finite cutoff."}, "structure": {"cell": {"a": 3.912}, "sites": [["Zr", "1a", 0, 0, 0], ["Rh", "3c", 0, 0.5, 0.5]], "relaxed_in": "vdW-DF-cx", "starting_structure": "a measured one from the Crystallography Open Database", "before_relaxation": {"space_group": "Pm-3m", "cell": {"a": 3.92}, "sites": [["Zr", "1a", 0, 0, 0], ["Rh", "3c", 0, 0.5, 0.5]]}}, "values": {"volume_Å3_per_atom": 14.97, "density_g_per_cm3": 11.09, "formation_energy_eV_per_atom": -0.707, "band_gap_eV": 0.0, "magnetic_order": "none"}, "measured": ["Measured at an unlisted temperature: a = 3.920 Å (Institute of Physics Conference Series 37, 85, 1978; COD 1539035). The relaxed volume is 0.6% smaller."], "notes_on_the_results": {"notes": ["Relaxed ZrRh₃: space group Pm-3m, 4 atoms in the primitive cell, 14.97 Å³ per atom, 11.09 g/cm³", "Neighbours: Zr has 12 Rh at 2.77 Å [cuboctahedron]. Rh has 4 Zr at 2.77 Å and 8 Rh at 2.77 Å [cuboctahedron]. The shortest Zr–Zr distance is 3.91 Å.", "Formation energy: −0.707 eV per atom, from hcp Zr (space group P6_3/mmc) and fcc Rh (space group Fm-3m).", "Magnetism: no moments. No lower state came from starting with parallel spins.", "Band gap (vdW-DF-cx): none, so it is a metal. The density of states at the Fermi level, averaged over about 0.1 eV, is 0.86 per eV per atom."]}, "run_times": {"this_calculation": ["VASP, vdW-DF-cx single point, 3 runs (4 atoms, light settings): from 23 s (500 k-points) to 30 s (5×5×5 k-mesh, spin-polarised) on 16 vCPUs, summing to 80 s.", "The learned potential PET-OMat, finite-difference Hessian to precondition DFT's relaxation, 2 runs (4 atoms): 14 to 16 s each on 4 vCPUs (Intel Xeon).", "VASP, vdW-DF-cx relaxation, 2 runs (4 atoms, 3 steps): 41 s (500 k-points) and 2.7 min (2,048 k-points) on 16 vCPUs.", "VASP, vdW-DF-cx single point with band energies (4 atoms, 686 k-points, bands at 85 k-points): 37 s on 16 vCPUs (AMD EPYC).", "Together these used 87 vCPU-minutes."]}}